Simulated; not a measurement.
{"formula": "La4Ru2Ag3", "space_group": "C2/c", "property": "Bader charges", "method": {"name": "r²SCAN, with Bader's analysis of the density", "program": "our DFT code", "known_error": "In our tests on over 100 crystals, our DFT code's and VASP's mean charges of an element differed by 0.01 e in the median, and by about 0.3 e at most, in perchlorates, where our DFT code's match a calculation with all the electrons."}, "notes": ["Sites are numbered by element in the order of the structure's list, and are given only where an element's atoms differ by 0.05 e or more.", "A Bader charge is not an oxidation state: in a salt it's usually smaller, and in an alloy it also counts how the atoms share the space.", "Our own script averages the atoms' charges, and gives any maximum of the density on a bond between two like atoms of a non-metal or metalloid to those atoms.", "Electrons between the atoms, as in an electride, count as an atom's unless the density has a maximum there."], "caution": "The crystal's structure or ground state is in some doubt; see the notes after the results.", "structure": {"cell": {"a": 15.062, "b": 8.817, "c": 7.198, "beta": 97.29}, "sites": [["La", "8f", 0.1011, 0.1734, 0.1285], ["La", "8f", 0.1914, 0.4429, 0.5075], ["Ru", "8f", 0.252, 0.2133, 0.8165], ["Ag", "4e", 0, 0.5287, 0.25], ["Ag", "8f", 0.0779, 0.1805, 0.6631]], "relaxed_in": "r²SCAN", "starting_structure": "a calculated one from the Alexandria database"}, "values": {"mean_charges_e": {"La": 1.19, "Ru": -1.2, "Ag": -0.79}, "charges_of_unlike_sites_e": {"La1": 1.15, "La2": 1.23}, "mean_basin_volumes_Å3": {"La": 25.1, "Ru": 24.8, "Ag": 29.0}}, "ground_state": {"method": "r²SCAN", "program": "our DFT code", "energy_above_hull_meV_per_atom": 85, "magnetic_order": "none"}, "notes_on_the_results": {"notes": ["The remaining notes are on the crystal's structure and ground state.", "Started from a learned potential's guess instead, DFT relaxes the crystal into another form, with space group C2/c and 25.18 Å³ per atom, which is 35 meV per atom lower, and which the energy above the hull doesn't count."]}, "run_times": {"this_property": ["Our DFT code, r²SCAN single point with Bader charges (18 atoms, 216 k-points): 91 s on 16 vCPUs (Intel Xeon)."]}}